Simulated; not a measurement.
{"material": "TiNi₃ on AlN(10-10)", "family": "contacts to nitride semiconductors", "design": {"semiconductor": "AlN", "face": "(10-10)", "contact": "TiNi3"}, "name": "TiNi₃ on AlN(10-10)", "semiconductor": "AlN", "semiconductor_face": "(10-10)", "contact": "TiNi3", "contact_structure": "relaxed from COD 1010452", "contact_space_group": "P6_3/mmc", "spin": "none, so any magnetic order is left out", "terminating_element": null, "segregated_element": null, "method": "Periodic cells of alternating semiconductor and contact, each with two interfaces and its own orientation of the contact, which takes the strain. The learned potential PET-MAD chose each cell's endings and arrangement. Our DFT code then relaxed all but the semiconductor's middle in r²SCAN (PAW, 480 eV). A barrier joins r²SCAN's Fermi level to the bulk's HSE06 band edges through the electrostatic potential in that middle, with spin–orbit coupling in the valence edge. It and the interface energy are means of the cell's two interfaces. The interface energy is against the bulk semiconductor and the strained contact, whose strain energy is the learned potential's, at the chemical potentials given, which are in the middle of any range that is left free, and against the pure element for any added atoms. That with no reservoir has each cell at the potentials that favour it least, of those that the two crystals allow. A relaxation has settled once its forces are under 0.12 eV/Å and the next step promises under 0.03 eV, or once they are under 0.35 eV/Å and two steps have gained under 0.03 eV.", "check_against_measurements": {"summary": "This method failed its comparison with measurements on such contacts. Against published electron barriers of 13 contacts on GaN and AlN, it was 1.16 eV off (root mean square), though studies of n-type and p-type layers differ by more than that among themselves. Within one study, the difference between two contacts was 1.00 eV off, which is worse than the 0.42 eV of predicting none. AlGaN₂, BN, most compounds and interface energies are unchecked. That comparison came before the search was made to favour stoichiometric faces, and a rerun of most of its cases was still worse than predicting none. The calculated gaps of GaN and AlN are 3.15 and 5.61 eV, against a measured 3.43 (Liu et al., MRS Proceedings) and 6.02 (Physical Review B 82, 075208, 2010). So these values are this method's, and aren't known to be a real contact's.", "properties": {}}, "notes": ["with one cell, the barrier is that of the arrangement found, and another search could give a different one", "every interface is clean and at 0 K; the search lets the outer 3 to 4 Å of each crystal mix, which for a reactive metal can take up most or all of the contact, as that may be only 11 Å thick", "the search is short and can miss the lowest arrangement, and the barriers have no image lowering or band bending", "the k-mesh is shifted to leave out the zone's centre, so states at a band's very edge aren't sampled; a negative barrier means that the Fermi level lies in the band, and its size is rough", "VASP supplied the band edges' small steps from the k-mesh to the true extrema, and the spin–orbit shift", "in choosing the cells, any more or less N than a stoichiometric face has was priced at whichever end of the semiconductor's range of chemical potentials favours it least"], "electron_barrier_eV": 2.88, "hole_barrier_eV": 2.72, "hse06_band_gap_eV": 5.61, "interface_energy_J_per_m2": 2.31, "interface_energy_with_no_reservoir_J_per_m2": 2.32, "values_are": "means over the cells", "cells_without_a_result": 0, "barrier_standard_error_eV": 0.27, "barrier_standard_error_is": "from the 0.27 eV by which such a contact's cells usually scatter", "chemical_potentials_against_the_elements_eV": {"Al": -1.63, "N": -1.63, "Ti": -0.94, "Ni": -0.31}, "cells": [{"contact_face": "(0001)", "contact_strains_percent": [6.5, -1.6], "area_angstrom2": 46.3, "formula": "Al54N54Ni42Ti14", "electron_barrier_eV": 2.88, "hole_barrier_eV": 2.72, "interface_energy_J_per_m2": 2.31, "k_mesh": [6, 4, 1], "largest_force_eV_per_angstrom": 0.1, "relaxation_settled": true, "thickest_mixed_layer_angstrom": 0.0, "contact_atoms": 56, "contact_atoms_over_3.6_angstrom_from_the_semiconductors": 40, "structure_from_the_learned_potential": {"lattice_angstrom": [[0.0, 4.974, 0.0], [-9.318, 0.0, 0.0], [1.51, -0.036, 38.771]], "species": ["Ti", "Ti", "Ni", "Ni", "Ni", "Ni", "Ni", "Ni", "Ni", "Ni", "Ni", "Ni", "Ni", "Ni", "Ti", "Ti", "N", "N", "Al", "Al", "Al", "N", "Al", "Al", "N", "N", "N", "Al", "N", "N", "Al", "Al", "N", "Al", "N", "Al", "N", "N", "Al", "Al", "Al", "N", "Al", "N", "Al", "N", "Al", "N", "Al", "N", "Al", "N", "Al", "N", "Al", "N", "Al", "N", "Al", "N", "Al", "N", "Al", "N", "Al", "N", "Al", "N", "Al", "N", "Al", "N", "Al", "N", "Al", "N", "Al", "N", "Al", "N", "Al", "N", "Al", "N", "Al", "N", "Al", "N", "Al", "N", "Al", "N", "Al", "N", "Al", "N", "Al", "N", "Al", "N", "Al", "Al", "N", "N", "Al", "N", "N", "Al", "Al", "Al", "N", "N", "Al", "N", "N", "N", "Al", "Al", "N", "Al", "Al", "Al", "N", "N", "Ti", "Ti", "Ni", "Ni", "Ni", "Ni", "Ni", "Ni", "Ni", "Ni", "Ni", "Ni", "Ni", "Ni", "Ti", "Ti", "Ni", "Ni", "Ni", "Ni", "Ni", "Ni", "Ti", "Ti", "Ti", "Ti", "Ni", "Ni", "Ni", "Ni", "Ni", "Ni", "Ni", "Ni", "Ni", "Ni", "Ni", "Ni", "Ti", "Ti"], "cartesian_positions_angstrom": [[-3.039, 2.61, -15.434], [-7.721, 0.147, -15.381], [-5.293, 3.875, -15.325], [-0.752, 3.903, -15.271], [-5.325, 1.423, -15.395], [-3.026, 0.116, -15.331], [-7.635, 2.65, -15.298], [-0.71, 1.446, -15.311], [-6.134, 0.24, -13.522], [-3.754, 3.815, -13.295], [-8.537, 3.875, -13.325], [-1.545, 0.306, -13.372], [-8.49, 1.343, -13.378], [-3.844, 1.326, -13.404], [-6.187, 2.722, -13.108], [-1.421, 2.754, -12.887], [-3.028, 3.105, -11.319], [-0.071, 3.077, -11.292], [-3.053, 5.033, -11.252], [-0.036, 0.049, -11.257], [-6.234, 0.011, -11.211], [-6.212, 3.066, -11.173], [-4.612, 2.489, -10.368], [-7.805, 2.479, -10.351], [-4.638, 0.595, -10.346], [-7.796, 0.59, -10.316], [-1.549, 0.628, -10.266], [-1.561, 2.506, -10.219], [-4.64, 3.077, -8.569], [-7.784, 3.077, -8.559], [-4.65, 4.978, -8.528], [-7.776, 4.976, -8.513], [-1.556, 3.098, -8.485], [-1.553, 4.99, -8.471], [-6.21, 0.593, -7.647], [-6.211, 2.495, -7.654], [-3.114, 0.603, -7.618], [-9.315, 0.602, -7.61], [-3.121, 2.497, -7.603], [-9.306, 2.495, -7.602], [-6.21, 0.014, -5.833], [-6.211, 3.084, -5.856], [-3.108, 0.015, -5.816], [-3.109, 3.092, -5.829], [0.002, 0.012, -5.812], [0.002, 3.089, -5.828], [-7.765, 2.501, -4.931], [-7.765, 0.602, -4.931], [-4.659, 2.501, -4.931], [-4.659, 0.602, -4.931], [-1.553, 2.501, -4.931], [-1.553, 0.602, -4.931], [-4.659, 0.014, -3.138], [-4.659, 3.089, -3.138], [-1.553, 0.014, -3.138], [-1.553, 3.089, -3.138], [-7.765, 0.014, -3.138], [-7.765, 3.089, -3.138], [-6.212, 2.501, -2.242], [-6.212, 0.602, -2.242], [-3.106, 2.501, -2.242], [-3.106, 0.602, -2.242], [0.0, 2.501, -2.242], [0.0, 0.602, -2.242], [-3.106, 0.014, -0.448], [-3.106, 3.089, -0.448], [0.0, 0.014, -0.448], [0.0, 3.089, -0.448], [-6.212, 0.014, -0.448], [-6.212, 3.089, -0.448], [-4.659, 2.501, 0.448], [-4.659, 0.602, 0.448], [-1.553, 2.501, 0.448], [-1.553, 0.602, 0.448], [-7.765, 2.501, 0.448], [-7.765, 0.602, 0.448], [-1.553, 0.014, 2.242], [-1.553, 3.089, 2.242], [-7.765, 0.014, 2.242], [-7.765, 3.089, 2.242], [-4.659, 0.014, 2.242], [-4.659, 3.089, 2.242], [-3.106, 2.501, 3.138], [-3.106, 0.602, 3.138], [0.0, 2.501, 3.138], [0.0, 0.602, 3.138], [-6.212, 2.501, 3.138], [-6.212, 0.602, 3.138], [0.0, 0.014, 4.931], [0.0, 3.089, 4.931], [-6.212, 0.014, 4.931], [-6.212, 3.089, 4.931], [-3.106, 0.014, 4.931], [-3.106, 3.089, 4.931], [-1.552, 2.502, 5.815], [-1.553, 0.605, 5.831], [-7.765, 2.501, 5.83], [-7.765, 0.599, 5.853], [-4.659, 2.501, 5.814], [-4.66, 0.604, 5.831], [-1.547, 4.986, 7.606], [-4.664, 4.984, 7.606], [-1.551, 3.092, 7.614], [-4.658, 3.09, 7.614], [-7.763, 4.984, 7.649], [-7.764, 3.082, 7.641], [-3.107, 0.614, 8.51], [-3.104, 2.508, 8.482], [-6.2, 2.493, 8.51], [-0.01, 2.495, 8.514], [-0.022, 0.596, 8.551], [-6.187, 0.594, 8.556], [-3.104, 5.0, 10.258], [-3.105, 3.118, 10.281], [-6.18, 3.083, 10.316], [-0.025, 3.086, 10.32], [-0.048, 4.976, 10.338], [-6.157, 4.973, 10.349], [-7.764, 0.589, 11.129], [-7.764, 2.509, 11.197], [-4.622, 2.537, 11.238], [-1.584, 2.546, 11.267], [-1.614, 0.608, 11.316], [-4.589, 0.603, 11.346], [-3.012, 0.243, 12.986], [-7.756, 0.236, 13.034], [-0.735, 1.31, 13.269], [-5.297, 1.362, 13.286], [-5.384, 3.83, 13.39], [-0.689, 3.769, 13.384], [-3.031, 2.751, 13.404], [-7.639, 2.734, 13.502], [-1.56, 0.115, 15.279], [-8.524, 1.388, 15.29], [-3.812, 1.372, 15.296], [-6.117, 2.568, 15.322], [-3.84, 3.89, 15.34], [-8.505, 3.901, 15.369], [-1.485, 2.597, 15.379], [-6.113, 0.114, 15.472], [-4.54, 0.141, 17.373], [-9.232, 2.621, 17.381], [-2.353, 1.324, 17.355], [-7.021, 3.797, 17.368], [-2.349, 3.909, 17.358], [-7.033, 1.423, 17.36], [-0.008, 0.143, 17.318], [-4.656, 2.624, 17.33], [-1.503, 2.612, 19.377], [-6.167, 0.128, 19.393], [-3.839, 3.864, 19.378], [-8.489, 1.378, 19.391], [-1.507, 0.127, 19.383], [-6.17, 2.616, 19.388], [-8.489, 3.862, 19.394], [-3.84, 1.376, 19.381], [-0.649, 1.307, 21.403], [-5.311, 3.811, 21.414], [-7.774, 0.133, 21.413], [-3.108, 2.623, 21.374], [-0.651, 3.902, 21.403], [-5.326, 1.428, 21.404], [-3.011, 0.131, 21.43], [-7.683, 2.628, 21.481]]}, "structure_relaxed_in_r2scan": {"lattice_angstrom": [[0.0, 4.974, 0.0], [-9.318, 0.0, 0.0], [1.485, -0.052, 38.782]], "species": ["Ti", "Ti", "Ni", "Ni", "Ni", "Ni", "Ni", "Ni", "Ni", "Ni", "Ni", "Ni", "Ni", "Ni", "Ti", "Ti", "N", "N", "Al", "Al", "Al", "N", "Al", "Al", "N", "N", "N", "Al", "N", "N", "Al", "Al", "N", "Al", "N", "Al", "N", "N", "Al", "Al", "Al", "N", "Al", "N", "Al", "N", "Al", "N", "Al", "N", "Al", "N", "Al", "N", "Al", "N", "Al", "N", "Al", "N", "Al", "N", "Al", "N", "Al", "N", "Al", "N", "Al", "N", "Al", "N", "Al", "N", "Al", "N", "Al", "N", "Al", "N", "Al", "N", "Al", "N", "Al", "N", "Al", "N", "Al", "N", "Al", "N", "Al", "N", "Al", "N", "Al", "N", "Al", "N", "Al", "Al", "N", "N", "Al", "N", "N", "Al", "Al", "Al", "N", "N", "Al", "N", "N", "N", "Al", "Al", "N", "Al", "Al", "Al", "N", "N", "Ti", "Ti", "Ni", "Ni", "Ni", "Ni", "Ni", "Ni", "Ni", "Ni", "Ni", "Ni", "Ni", "Ni", "Ti", "Ti", "Ni", "Ni", "Ni", "Ni", "Ni", "Ni", "Ti", "Ti", "Ti", "Ti", "Ni", "Ni", "Ni", "Ni", "Ni", "Ni", "Ni", "Ni", "Ni", "Ni", "Ni", "Ni", "Ti", "Ti"], "cartesian_positions_angstrom": [[-3.003, 2.629, -15.456], [-7.676, 0.163, -15.385], [-5.262, 3.887, -15.331], [-0.721, 3.925, -15.276], [-5.282, 1.443, -15.4], [-2.988, 0.131, -15.336], [-7.59, 2.652, -15.298], [-0.653, 1.456, -15.314], [-6.09, 0.274, -13.526], [-3.72, 3.878, -13.315], [-8.495, 3.932, -13.377], [-1.516, 0.32, -13.373], [-8.454, 1.372, -13.375], [-3.796, 1.386, -13.426], [-6.16, 2.751, -13.123], [-1.395, 2.782, -12.905], [-3.04, 3.116, -11.291], [-0.085, 3.089, -11.258], [-3.052, 5.041, -11.261], [-0.048, 0.056, -11.275], [-6.242, 0.025, -11.234], [-6.216, 3.073, -11.17], [-4.616, 2.495, -10.382], [-7.814, 2.486, -10.37], [-4.638, 0.603, -10.337], [-7.807, 0.596, -10.309], [-1.554, 0.632, -10.247], [-1.574, 2.509, -10.228], [-4.645, 3.083, -8.556], [-7.786, 3.081, -8.55], [-4.653, 4.984, -8.545], [-7.781, 4.98, -8.529], [-1.561, 3.101, -8.473], [-1.557, 4.993, -8.481], [-6.214, 0.595, -7.643], [-6.214, 2.499, -7.663], [-3.118, 0.604, -7.609], [-9.317, 0.602, -7.602], [-3.126, 2.499, -7.61], [-9.309, 2.497, -7.611], [-6.211, 0.014, -5.844], [-6.212, 3.084, -5.848], [-3.11, 0.014, -5.824], [-3.109, 3.09, -5.82], [0.002, 0.013, -5.82], [0.001, 3.09, -5.82], [-7.765, 2.501, -4.931], [-7.765, 0.602, -4.931], [-4.659, 2.501, -4.931], [-4.659, 0.602, -4.931], [-1.553, 2.501, -4.931], [-1.553, 0.602, -4.931], [-4.659, 0.014, -3.138], [-4.659, 3.089, -3.138], [-1.553, 0.014, -3.138], [-1.553, 3.089, -3.138], [-7.765, 0.014, -3.138], [-7.765, 3.089, -3.138], [-6.212, 2.501, -2.242], [-6.212, 0.602, -2.242], [-3.106, 2.501, -2.242], [-3.106, 0.602, -2.242], [0.0, 2.501, -2.242], [0.0, 0.602, -2.242], [-3.106, 0.014, -0.448], [-3.106, 3.089, -0.448], [0.0, 0.014, -0.448], [0.0, 3.089, -0.448], [-6.212, 0.014, -0.448], [-6.212, 3.089, -0.448], [-4.659, 2.501, 0.448], [-4.659, 0.602, 0.448], [-1.553, 2.501, 0.448], [-1.553, 0.602, 0.448], [-7.765, 2.501, 0.448], [-7.765, 0.602, 0.448], [-1.553, 0.014, 2.242], [-1.553, 3.089, 2.242], [-7.765, 0.014, 2.242], [-7.765, 3.089, 2.242], [-4.659, 0.014, 2.242], [-4.659, 3.089, 2.242], [-3.106, 2.501, 3.138], [-3.106, 0.602, 3.138], [0.0, 2.501, 3.138], [0.0, 0.602, 3.138], [-6.212, 2.501, 3.138], [-6.212, 0.602, 3.138], [0.0, 0.014, 4.931], [0.0, 3.089, 4.931], [-6.212, 0.014, 4.931], [-6.212, 3.089, 4.931], [-3.106, 0.014, 4.931], [-3.106, 3.089, 4.931], [-1.552, 2.501, 5.824], [-1.553, 0.604, 5.822], [-7.765, 2.501, 5.841], [-7.764, 0.598, 5.846], [-4.661, 2.5, 5.822], [-4.66, 0.604, 5.822], [-1.549, 4.988, 7.616], [-4.669, 4.987, 7.614], [-1.552, 3.093, 7.606], [-4.665, 3.092, 7.604], [-7.766, 4.987, 7.66], [-7.768, 3.084, 7.638], [-3.111, 0.617, 8.495], [-3.109, 2.511, 8.49], [-6.202, 2.498, 8.527], [-0.015, 2.499, 8.532], [-0.02, 0.6, 8.541], [-6.193, 0.598, 8.549], [-3.11, 5.01, 10.267], [-3.114, 3.129, 10.253], [-6.184, 3.089, 10.31], [-0.034, 3.092, 10.316], [-0.061, 4.981, 10.356], [-6.156, 4.978, 10.369], [-7.77, 0.589, 11.135], [-7.771, 2.516, 11.217], [-4.616, 2.551, 11.255], [-1.605, 2.553, 11.28], [-1.617, 0.627, 11.273], [-4.597, 0.622, 11.32], [-2.996, 0.232, 13.01], [-7.74, 0.232, 13.046], [-0.721, 1.318, 13.285], [-5.29, 1.381, 13.298], [-5.373, 3.842, 13.409], [-0.662, 3.764, 13.395], [-3.026, 2.745, 13.39], [-7.61, 2.754, 13.504], [-1.55, 0.118, 15.268], [-8.515, 1.404, 15.296], [-3.809, 1.357, 15.295], [-6.106, 2.556, 15.328], [-3.831, 3.883, 15.339], [-8.514, 3.905, 15.377], [-1.491, 2.602, 15.373], [-6.1, 0.099, 15.47], [-4.548, 0.134, 17.377], [-9.246, 2.617, 17.385], [-2.35, 1.328, 17.354], [-7.019, 3.798, 17.365], [-2.343, 3.899, 17.357], [-7.03, 1.411, 17.354], [-0.004, 0.143, 17.324], [-4.647, 2.617, 17.337], [-1.497, 2.611, 19.378], [-6.159, 0.126, 19.397], [-3.83, 3.862, 19.379], [-8.478, 1.376, 19.396], [-1.494, 0.126, 19.384], [-6.16, 2.614, 19.391], [-8.482, 3.86, 19.395], [-3.83, 1.373, 19.382], [-0.625, 1.311, 21.419], [-5.295, 3.814, 21.419], [-7.74, 0.126, 21.417], [-3.084, 2.621, 21.371], [-0.631, 3.894, 21.414], [-5.308, 1.414, 21.403], [-2.992, 0.127, 21.429], [-7.659, 2.624, 21.482]]}}], "run_times": ["structure search with the learned potential PET-MAD (164 atoms): 962 s on 16 vCPUs (AMD EPYC).", "r²SCAN relaxation in our DFT code (164 atoms): 353 s on 16 vCPUs (Intel Xeon).", "r²SCAN single point in our DFT code (164 atoms): 1,663 s on 16 vCPUs (AMD EPYC)."]}